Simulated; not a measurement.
{"formula": "Y3AlN", "space_group": "Pm-3m", "property": "electric field gradients and quadrupole couplings", "method": {"name": "r²SCAN", "program": "dft", "known_error": "In our tests on 74 crystals, 83 quadrupole couplings of various elements lay typically 10% from the measured ones, and within 25% four times in five, though small ones can be far off."}, "notes": ["The gradients are for atoms at rest. Vzz is the tensor's principal value of largest size."], "structure": {"cell": {"a": 4.769}, "sites": [["Y", "3c", 0, 0.5, 0.5], ["Al", "1a", 0, 0, 0], ["N", "1b", 0.5, 0.5, 0.5]], "relaxed_in": "r²SCAN", "starting_structure": "a calculated one, made by putting other elements into a structure from the Materials Project or the Crystallography Open Database and relaxing it with the learned potential PET-OMat"}, "values": {"sites": {"Y": {"Vzz_1e21_V_per_m2": -16.0, "asymmetry": 0.0, "Vzz_axis": "along ⟨100⟩ (towards a neighbouring N)"}, "Al": {"Vzz_1e21_V_per_m2": 0.0}, "N": {"Vzz_1e21_V_per_m2": 0.0}}}, "ground_state": {"method": "r²SCAN", "program": "dft", "energy_above_hull_meV_per_atom": 0, "magnetic_order": "none"}, "notes_on_the_results": {"notes": ["Among the atoms of Y, Vzz lies along 3 different directions."]}, "run_times": {"this_property": ["r²SCAN single point with electric field gradients, 2 runs (5 atoms): 6 s (2,048 k-points) and 9 s (3,456 k-points) on 4 vCPUs (AMD EPYC)."]}}